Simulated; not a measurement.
{"formula": "La8Rh5Ir", "space_group": "I-4", "property": "Bader charges", "method": {"name": "r²SCAN, with Bader's analysis of the density", "program": "our DFT code", "known_error": "In our tests on over 100 crystals, our DFT code's and VASP's mean charges of an element differed by 0.01 e in the median, and by about 0.3 e at most, in perchlorates, where our DFT code's match a calculation with all the electrons."}, "notes": ["A Bader charge is not an oxidation state: in a salt it's usually smaller, and in an alloy it also counts how the atoms share the space.", "Our own script averages the atoms' charges, and gives any maximum of the density on a bond between two like atoms of a non-metal or metalloid to those atoms.", "Electrons between the atoms, as in an electride, count as an atom's unless the density has a maximum there.", "The values leave out spin–orbit coupling."], "values": {"mean_charges_e": {"La": 1.26, "Rh": -1.64, "Ir": -1.87}, "mean_basin_volumes_Å3": {"La": 23.2, "Rh": 29.3, "Ir": 31.3}}, "structure": {"cell": {"a": 8.995, "c": 8.991}, "sites": [["La", "8g", 0.0516, 0.3043, 0.9305], ["La", "8g", 0.0544, 0.197, 0.3225], ["Rh", "2a", 0, 0, 0], ["Rh", "8g", 0.1238, 0.2502, 0.6274], ["Ir", "2c", 0, 0.5, 0.25]], "relaxed_in": "r²SCAN", "starting_structure": "a calculated one from the Alexandria database"}, "ground_state": {"method": "r²SCAN", "program": "our DFT code", "energy_above_hull_meV_per_atom": 5, "magnetic_order": "none"}, "run_times": {"this_property": ["Our DFT code, r²SCAN single point with Bader charges (14 atoms, 256 k-points): 24 s on 16 vCPUs (AMD EPYC)."]}}